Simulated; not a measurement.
{"subject": "A step of wet etching: the Ge–H bond of Ge(GeH₃)₂(OH)–H, attacked in water by peracetic acid, as an oxidant, with 3 further water molecules", "context": "The cluster is a free molecule that stands for one site of germanium, with no lattice to hold it. The etchant is met in mixtures of HF, H₂O₂ and acetic acid. Clusters and etchants are crossed systematically, so this needn't be a workable etch, and one step's rate isn't a film's etch rate.", "cluster_smiles": "[OH][Ge:1]([GeH3])([GeH3])[H:2]", "etchant_smiles": "[OH:3][O:4]C(C)=O", "numbered_atoms": "1 is the centre, 2 leaves it, and 3 or an atom like it attacks, and parts from 4. Protons on N, O, S and halogens are free to move, so the names are of the starting forms.", "total_charge": 0, "method": {"search": "A learned potential (OrbMol-v2), with a correction for the solvent that we fitted to DFT, searched at random for the complexes, intermediates and saddles, with protons passing directly or by way of the other molecules. It kept only paths on which the named etchant breaks the named bond, though a water may bind the centre too, and which leave the cluster's other bonds whole. So an attack by another of the molecules, on another bond or on a capping group may be faster. Most of that search ran on a quicker network that we taught to copy the potential, which then refined the lowest. A further search sought only a 1,2-shift, in which the oxidant's O binds one end of the bond, and the other end moves on to it as the oxidant splits. All structures are closed shells, so no path by way of radicals, or of the solid's own electrons and holes, was searched.", "structures_and_vibrations": "B3LYP-D4 in PySCF, in a C-PCM continuum of water with SMD's radii (but at least 2 Å for metals), then converged the lowest candidates, followed each saddle downhill to both its ends by relaxations in short steps, and gave the vibrations, by differences of its forces. Its basis is def2-SVP on H to F, and def2-TZVP on heavier atoms without the main groups' f functions, with diffuse functions on N, chalcogens and halogens. Every structure, vibration and energy here is from DFT or beyond. ", "energies": "Final energies are single points by PySCF, in the def2-TZVPD basis with density fitting, in SMD's continuum of water at 25 °C, with SMD18's radii for Br and I and at least 2 Å for each metal. Elements past Kr have def2's scalar-relativistic core potentials, and there is no other relativity, no spin–orbit coupling and no counterpoise correction. The second continuum is C-PCM, with 1.2 times the van der Waals radii (1.32 Å for H, and at least 2.4 Å for metals) and no surface tensions. The values in a vacuum are on the same structures. There most ions with two or more negative charges don't bind their last electrons, which only the basis holds in. CCSD(T) is a composite estimate of its basis limit in a vacuum, with ωB97M-V's solvation energy added: Hartree–Fock in quadruple zeta, MP2's correlation extrapolated from triple and quadruple zeta (both by PySCF), and Psi4's DLPNO-CCSD(T) less its local MP2 in triple zeta, with its normal cut-offs, but for a tight one on pairs and looser ones on triples. The bases are jun-cc-pV(n+d)Z for H, B to F and Al to Cl, cc-pwCVnZ for the d block, and aug-cc-pwCVnZ less its highest diffuse shell for the heavier p block, with core potentials from Cu on. The d block's outer cores and the heavier p block's d shells are correlated, and other cores are frozen. On 14 small reactions of ours, the local approximation was 0.014 eV (0.6% of their mean size) from canonical CCSD(T) on average, and at most 0.04 eV (3%), and bound every complex a little too weakly.", "charges_and_bond_orders": "Charges, Wiberg's bond orders (both in intrinsic atomic orbitals) and frontier levels are ωB97M-V's in SMD. Atoms are numbered by their lines in that point's own structure, and angles are in degrees.", "free_energies": "A free energy adds to each method's energy the zero-point and thermal terms of a rigid rotor and harmonic oscillator, with Grimme's free-rotor entropy for soft modes, at 1 mol/L. Each state is the lowest arrangement that was found for it, with no symmetry number or entropy of conformers, so values are for one bond. Changes of conformer and of hydrogen bonds, the moves of protons away from an intermediate's centre or within the reactants' and products' complexes, and a metal's uptake of water are all taken to be fast.", "barriers_and_rates": "The barrier is the largest rise in free energy along the path, from the separate reactants, their complex, or any intermediate that is reached before that rise's top. B3LYP-D4, with estimated thermal terms, judges which minima off the path are so reached. But where such a minimum seemed deep enough to raise the barrier, and its way in lay within about 30 kJ/mol of that top, ωB97M-V at 25 °C settles it for all methods. Every method's barrier is along the path that is lowest by ωB97M-V, which needn't be its own lowest. Rates are Eyring's, with no tunnelling or recrossing. The continuum is that of pure water at 25 °C at every temperature, which is a rough stand-in for a hot or concentrated bath, and its own entropy is counted in the energy. Bringing molecules together costs a gas's entropy here, so a barrier from the separate reactants probably grows too fast with temperature, by roughly 15 kJ/mol in 100 K, and these rates give no reliable activation energy."}, "known_errors": "These calculations missed their check against measurements, in every method. On 31 measured rates of molecules in water, ωB97M-V's barriers are 13 kJ/mol (17%) off on average, which is over a hundredfold in rate. It orders 49 of 53 clearly different pairs of molecules' rates rightly, but its differences are about as far off as the measured ones are large. Against 19 etch rates of Si, Ge and their compounds, each taken as one site's barrier, it's 27 kJ/mol (30%) off, and orders only 16 of 21 clear pairs rightly, so it doesn't predict selectivities. Its 22 activation energies are 30 kJ/mol (51%) too low on average. No molecule tested an oxidation, fluoride's attack on Si, or any bond of Si or Ge but Si–O, and nothing tested HfO₂, ZrO₂, a low-k film or any III–V compound but AlN. For bonds of Ge, ωB97M-V rightly makes SiGe slower than Si in TMAH, but with a barrier 40 kJ/mol (46%) too high. That of Ge in H₂O₂ is 57 (83%) too high, which wrongly makes it slower than Si there, though it really etches far faster. In our oxidations by peroxides, ωB97M-V is on average 14 kJ/mol (about 12% of the barrier) above CCSD(T) at 100 highest saddles whose O–O is over 1.7 Å, by up to 49, but on average level with it at 292 shorter ones. So a barrier with a long O–O is probably too high, and its choice between two mechanisms with unlike O–O lengths is unreliable. The products' complex is the lowest oxidised form that was found, which may lie further steps beyond the last saddle. In our own tests, three new searches in place of the one, with an earlier and less thorough way of following them up, moved 102 barriers by 4 kJ/mol (6%) on average, 13 of them by over 10, and by at most 26. Converging and vibrating the structures again in a triple-zeta basis on every atom moved 21 smaller cases' barriers by 1.2 kJ/mol (1.4%) on average, and by at most 4. The forces leave out the grid's response. Adding it, on a finer grid, moved 34 structures' free energies by 0.3 kJ/mol on average (0.4% of a typical barrier), and by at most 3.", "separate_reactants": {"about": "The zero of every level is the cluster alone at 1 mol/L, and the etchant together with its waters at 1 mol/L, each in the continuum.", "cluster": {"centre": "Ge2", "centre's_charge": 0.59, "centre's_neighbours": [{"atoms": "Ge2–H6", "group": "H, which leaves", "length_ang": 1.544, "bond_order": 0.95, "charge": -0.09}, {"atoms": "Ge2–O1", "group": "OH", "length_ang": 1.845, "bond_order": 0.73, "charge": -0.89, "hydrogen_bonds_accepted": 0, "angle_from_the_leaving_atom": 101}, {"atoms": "Ge2–Ge3", "group": "GeH₃", "length_ang": 2.444, "bond_order": 0.96, "charge": 0.25, "angle_from_the_leaving_atom": 112}, {"atoms": "Ge2–Ge4", "group": "GeH₃", "length_ang": 2.443, "bond_order": 0.96, "charge": 0.25, "angle_from_the_leaving_atom": 112}], "highest_filled_eV": -9.004, "lowest_empty_eV": 1.026}, "etchant_with_its_waters": {"molecules": "C₂H₄O₃ + 3 H₂O", "highest_filled_eV": -11.032}}, "mechanism": "oxidation in one step", "lowest_path_found": [{"point": "the reactants' complex", "molecules": "C₂H₄O₃ + Ge₃H₈O + 3 H₂O", "free_energy_at_25_C_kJ_per_mol": {"ωB97M-V": 13.2, "PBE0-D3(BJ)": 12.2, "r²SCAN-D4": 15.0, "LC-ωPBE-D3(BJ)": 10.7, "ωB97M-V in C-PCM": 25.6}, "energy_without_thermal_terms_by_ωB97M-V_kJ_per_mol": -42.1, "centre": "Ge2", "centre's_charge": 0.55, "centre's_neighbours": [{"atoms": "Ge2–H5", "group": "H, which leaves", "length_ang": 1.549, "bond_order": 0.94, "charge": -0.09}, {"atoms": "Ge2–O1", "group": "OH", "length_ang": 1.856, "bond_order": 0.7, "charge": -0.8, "hydrogen_bonds_accepted": 2, "angle_from_the_leaving_atom": 104}, {"atoms": "Ge2–Ge3", "group": "GeH₃", "length_ang": 2.44, "bond_order": 0.98, "charge": 0.28, "angle_from_the_leaving_atom": 112}, {"atoms": "Ge2–Ge4", "group": "GeH₃", "length_ang": 2.446, "bond_order": 0.96, "charge": 0.27, "angle_from_the_leaving_atom": 111}]}, {"point": "saddle 1", "what": "Between the two ends of its descents, Ge2–O6 forms, H5–O6 forms, Ge2–H5 breaks and O6–O7 breaks.", "unstable_mode_per_cm": "802i", "that_mode_mostly_changes": ["H5–O6", "Ge2–H5"], "free_energy_at_25_C_kJ_per_mol": {"ωB97M-V": 114.5, "PBE0-D3(BJ)": 85.2, "r²SCAN-D4": 52.8, "LC-ωPBE-D3(BJ)": 133.0, "ωB97M-V in C-PCM": 123.9}, "energy_without_thermal_terms_by_ωB97M-V_kJ_per_mol": 64.9, "centre": "Ge2", "centre's_charge": 0.6, "centre's_neighbours": [{"atoms": "Ge2–H5", "group": "H, which leaves", "length_ang": 1.63, "bond_order": 0.68, "charge": -0.02}, {"atoms": "Ge2–O1", "group": "OH", "length_ang": 1.832, "bond_order": 0.75, "charge": -0.85, "hydrogen_bonds_accepted": 1, "angle_from_the_leaving_atom": 103}, {"atoms": "Ge2–Ge3", "group": "GeH₃", "length_ang": 2.449, "bond_order": 0.94, "charge": 0.29, "angle_from_the_leaving_atom": 105}, {"atoms": "Ge2–Ge4", "group": "GeH₃", "length_ang": 2.441, "bond_order": 0.96, "charge": 0.3, "angle_from_the_leaving_atom": 111}, {"atoms": "Ge2–O6", "group": "OH(O)", "length_ang": 2.979, "bond_order": 0.1, "charge": -0.43, "hydrogen_bonds_accepted": 0, "angle_from_the_leaving_atom": 14}], "other_changing_bonds": [{"atoms": "H5–O6", "length_ang": 1.452, "bond_order": 0.23}, {"atoms": "O6–O7", "length_ang": 1.713, "bond_order": 0.66}], "other_imaginary_modes_counted_as_real_per_cm": ["9i"]}, {"point": "the products' complex", "molecules": "Ge₃H₈O₂ + C₂H₄O₂ + 3 H₂O", "free_energy_at_25_C_kJ_per_mol": {"ωB97M-V": -369.3, "PBE0-D3(BJ)": -367.4, "r²SCAN-D4": -363.8, "LC-ωPBE-D3(BJ)": -371.3, "ωB97M-V in C-PCM": -358.7}, "energy_without_thermal_terms_by_ωB97M-V_kJ_per_mol": -433.9, "centre": "Ge2", "centre's_charge": 0.89, "centre's_neighbours": [{"atoms": "Ge2–H5", "group": "H(O), which leaves", "length_ang": 2.824, "bond_order": 0, "charge": 0.38}, {"atoms": "Ge2–O1", "group": "OH", "length_ang": 1.835, "bond_order": 0.72, "charge": -0.85, "hydrogen_bonds_accepted": 1}, {"atoms": "Ge2–Ge3", "group": "GeH₃", "length_ang": 2.443, "bond_order": 0.95, "charge": 0.28}, {"atoms": "Ge2–Ge4", "group": "GeH₃", "length_ang": 2.443, "bond_order": 0.94, "charge": 0.28}, {"atoms": "Ge2–O6", "group": "OH", "length_ang": 1.839, "bond_order": 0.72, "charge": -0.83, "hydrogen_bonds_accepted": 0}], "imaginary_modes_counted_as_real_per_cm": ["14i"]}], "barrier": {"at_25_C_kJ_per_mol": {"ωB97M-V": 114.5, "PBE0-D3(BJ)": 85.2, "r²SCAN-D4": 52.8, "LC-ωPBE-D3(BJ)": 133.0, "ωB97M-V in C-PCM": 123.9}, "range_over_the_methods_kJ_per_mol": 80.2, "that_range_as_percent_of_ωB97M-V's_barrier": 70, "by_ωB97M-V_it_runs": "from the separate reactants to saddle 1", "its_parts_by_ωB97M-V_kJ_per_mol": {"energy_in_a_vacuum": 61.7, "the_continuum": 3.2, "zero_point_energy": -1.5, "thermal_enthalpy": 1.6, "minus_T_times_entropy": 49.5}, "the_same_rise_by_the_structures'_B3LYP-D4_kJ_per_mol": 73.8}, "rates": [{"celsius": 25, "barrier_by_ωB97M-V_kJ_per_mol": 114.5, "log10_of_the_rate_per_second_with_1_mol_per_L_of_etchant": {"ωB97M-V": -7.3, "PBE0-D3(BJ)": -2.1, "r²SCAN-D4": 3.5, "LC-ωPBE-D3(BJ)": -10.5, "ωB97M-V in C-PCM": -8.9}, "log10_of_the_dilute_rate_constant_from_the_separate_reactants_by_ωB97M-V_L_per_mol_s": -7.3}, {"celsius": 80, "barrier_by_ωB97M-V_kJ_per_mol": 124.2, "log10_of_the_rate_per_second_with_1_mol_per_L_of_etchant": {"ωB97M-V": -5.5, "PBE0-D3(BJ)": -1.2, "r²SCAN-D4": 3.6, "LC-ωPBE-D3(BJ)": -8.2, "ωB97M-V in C-PCM": -6.9}}], "net_reaction": {"about": "That bond's reaction with the neutral reagent, between separate molecules in the continuum with no explicit water, each at 1 mol/L but for water, which is pure. The path's own products may differ from these, as by taking up water. Against eight measured equilibria, ωB97M-V's net reactions are 28 kJ/mol (109%) too favourable for the four in which HF replaces a borate's OH, and 6 (47%) off on average for the rest.", "smiles": "CC(=O)OO + [OH][GeH]([GeH3])[GeH3] >> CC(=O)O + [OH][Ge]([OH])([GeH3])[GeH3]", "free_energy_at_25_C_kJ_per_mol": {"ωB97M-V": -379.5, "PBE0-D3(BJ)": -370.9, "r²SCAN-D4": -366.3, "LC-ωPBE-D3(BJ)": -380.5, "CCSD(T)": -386.0, "ωB97M-V in C-PCM": -369.7}, "energy_without_thermal_terms_by_ωB97M-V_kJ_per_mol": -387.5}, "other_saddles_or_held_points": {"about": "These are the structures' own B3LYP-D4 energies, with no thermal terms, above the reactants' complex. None is on the paths above.", "list": [{"between": ["the reactants' complex", "the products' complex"], "is_a_saddle": true, "energy_kJ_per_mol": 114.4, "changing_bonds_ang": ["Ge–H 1.60", "Ge–O 2.16", "H–O 1.64", "O–O 1.70"]}]}, "starts_in_the_search": 11349, "doubts": ["Some of these results are doubtful; see the notes after them."], "series": ["Ge–H, with OH or GeH₃ on the centre, in which what changes is the number of GeH₃ groups on the centre", "M(OH)–H with two M′H₃ groups, in which what changes is the elements M and M′", "Ge(GeH₃)₂(OH)–H with each etchant"], "structures_ang": {"the separate cluster": ["O 2.057 -0.289 0.924", "Ge 0.764 0.193 -0.300", "Ge -0.419 -1.825 -1.007", "Ge -0.672 1.883 0.724", "H 1.656 -0.690 1.712", "H 1.636 0.779 -1.431", "H -1.472 -1.474 -2.078", "H 0.562 -2.861 -1.594", "H -1.140 -2.458 0.201", "H -1.389 1.284 1.951", "H 0.155 3.101 1.184", "H -1.737 2.357 -0.285"], "the reactants' complex": ["O 0.732 0.740 1.259", "Ge 0.797 1.721 -0.315", "Ge 2.488 0.560 -1.637", "Ge -1.465 1.845 -1.237", "H 1.286 3.119 0.136", "O 0.377 -1.810 1.093", "O 0.455 -2.035 -0.316", "C -0.740 -1.965 -0.941", "C -0.593 -2.250 -2.403", "O -1.780 -1.690 -0.376", "O -2.666 -0.883 2.150", "O 3.281 0.533 2.307", "O -1.339 1.395 2.857", "H 0.002 1.056 1.860", "H 3.313 -0.362 -0.719", "H 1.837 -0.279 -2.749", "H 3.431 1.593 -2.286", "H -2.505 1.577 -0.133", "H -1.700 3.258 -1.810", "H -1.654 0.821 -2.370", "H 0.526 -0.800 1.156", "H 0.408 -2.623 -2.652", "H -0.782 -1.312 -2.947", "H -1.361 -2.980 -2.696", "H -2.250 -1.204 1.320", "H -2.499 -1.582 2.801", "H 2.355 0.624 1.981", "H 3.763 0.190 1.539", "H -1.838 2.146 2.502", "H -1.877 0.596 2.624"], "saddle 1": ["O 1.335 -1.594 0.376", "Ge 0.266 -1.670 -1.110", "Ge 1.690 -1.519 -3.096", "Ge -1.250 -3.551 -0.761", "H -0.549 -0.259 -1.062", "O -0.895 0.975 -0.379", "O -1.362 2.462 0.332", "C -0.327 3.218 0.594", "C -0.729 4.565 1.155", "O 0.850 2.913 0.409", "O 2.616 0.800 0.050", "O -2.199 -0.365 1.484", "O -0.123 -1.668 2.646", "H 1.862 -0.755 0.337", "H 2.560 -2.786 -3.203", "H 2.598 -0.280 -2.967", "H 0.810 -1.387 -4.352", "H -2.059 -3.773 -2.051", "H -2.205 -3.248 0.407", "H -0.420 -4.808 -0.444", "H 0.479 -1.639 1.855", "H -1.806 4.633 1.354", "H -0.441 5.335 0.423", "H -0.160 4.739 2.080", "H 2.832 0.775 -0.895", "H 1.920 1.491 0.129", "H -1.415 0.452 0.321", "H -2.724 -1.065 1.066", "H -1.479 -0.847 1.971", "H 0.324 -1.144 3.328"], "the products' complex": ["O 1.209 -0.930 0.244", "Ge 0.001 -1.401 -1.055", "Ge -0.663 -3.695 -0.539", "Ge 0.851 -0.693 -3.233", "H -0.955 1.238 -0.750", "O -1.395 -0.250 -0.726", "O -0.771 2.243 -0.853", "C 0.398 2.627 -0.392", "C 0.651 4.100 -0.532", "O 1.215 1.852 0.115", "O 1.050 1.544 3.038", "O -2.433 -0.898 1.710", "O 0.115 -1.101 2.700", "H 1.304 0.050 0.215", "H -0.938 -3.818 0.970", "H 0.470 -4.654 -0.943", "H -1.936 -4.032 -1.334", "H 1.178 0.810 -3.178", "H -0.209 -0.956 -4.317", "H 2.127 -1.490 -3.556", "H 0.439 -1.856 3.214", "H 1.639 4.363 -0.136", "H -0.132 4.657 0.005", "H 0.583 4.381 -1.594", "H 0.723 0.618 3.045", "H 1.170 1.735 2.091", "H -1.837 -0.470 0.137", "H -2.861 -1.767 1.674", "H -1.568 -1.056 2.162", "H 0.573 -1.150 1.818"]}, "notes_on_the_results": {"doubts": ["The structures' own method gives a barrier 41 kJ/mol lower, so ωB97M-V's own saddle may lie elsewhere."]}, "run_times": ["search by a learned potential (OrbMol-v2) plus a model of solvation, 2 runs (30 atoms): 348 to 901 s each on 32 vCPUs (AMD EPYC).", "convergence of saddles, with the descents to their ends, by B3LYP-D4 in C-PCM water, in PySCF, 2 runs (30 atoms): 651 to 1,726 s each on 16 vCPUs (AMD EPYC).", "relaxation of the lowest candidates by B3LYP-D4 in C-PCM water, in PySCF, 2 runs (30 atoms): 600 to 840 s each on 16 vCPUs (AMD EPYC).", "vibrations by B3LYP-D4 in C-PCM water, in PySCF, 3 runs (30 atoms): 736 to 1,211 s each on 32 vCPUs (AMD EPYC).", "def2-TZVPD single points in PySCF, in four functionals in SMD water, and in ωB97M-V also in C-PCM and a vacuum, 3 runs (30 atoms): 835 to 985 s each on 8 vCPUs (AMD EPYC).", "search by a learned potential (OrbMol-v2) plus a model of solvation, 4 runs (12 to 18 atoms): 18 to 634 s each on 16 vCPUs (AMD EPYC, Intel Xeon).", "relaxation of the lowest candidates by B3LYP-D4 in C-PCM water, in PySCF, 5 runs (8 to 18 atoms): 30 to 264 s each on 4 vCPUs (AMD EPYC).", "vibrations by B3LYP-D4 in C-PCM water, in PySCF, 3 runs (12 to 18 atoms): 180 to 214 s each on 16 vCPUs (AMD EPYC, Intel Xeon).", "search by a learned potential (OrbMol-v2) plus a model of solvation, 2 runs (8 to 9 atoms): 22 to 279 s each on 4 vCPUs (AMD EPYC).", "vibrations by B3LYP-D4 in C-PCM water, in PySCF, 2 runs (8 to 9 atoms): 50 to 58 s each on 4 vCPUs (AMD EPYC).", "def2-TZVPD single points in PySCF, in four functionals in SMD water, and in ωB97M-V also in C-PCM and a vacuum, 5 runs (8 to 18 atoms): 44 to 325 s each on 4 vCPUs (AMD EPYC)."]}